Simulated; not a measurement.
{"formula": "Rh2FeSi", "space_group": "Cmcm", "property": "magnetic ground state among collinear orders", "method": {"name": "r²SCAN", "program": "dft", "known_error": "On metals of V to Ni other than oxides and halides in our tests, it told rightly whether a magnet has a net moment or is an antiferromagnet in 82 of 96, made strong magnets' net moments 14% too large on average, and gave moments to 13 of 22 that have no magnetic order. Its competing phases and elements may have used any of our builds. Put on one zero, their energies agreed within 0.13 meV per atom in nine of ten, but about one magnetic run in fifty ended in another state."}, "notes": ["The moments are spins alone, and a site's is that within a sphere whose radius is about 0.4 of its atom's shortest bond.", "Moments that are too large can reverse the polarisation's sign, as they do in iron.", "r²SCAN puts the magnetic metals Cr, Fe and Co too low in energy beside many of their compounds, so one that has been made can seem unstable, most of all where that element is among its competing phases.", "In our tests r²SCAN made most magnetic metals' net moments too large, a few by over half. A weak moment can be several times too large, and even a large one may not be real."], "caution": "Some of these results are doubtful; see the notes after them.", "values": {"magnetic_order": "ferromagnetic", "kind_of_order_is_decided_in_this_method": false, "net_moment_μB_per_formula_unit": 4.03, "magnetisation_T": 0.89, "site_moments_μB": {"Rh": 0.4, "Fe": 3.38}, "spin_polarisation_at_fermi_level_percent": -33, "list_of_orders": [{"order": "parallel spins", "energy_meV_per_magnetic_atom": 0}, {"order": "spins opposed in none of the Fe–Fe pairs at 2.86 Å, none at 3.54 Å and all at 5.50 Å", "energy_meV_per_magnetic_atom": 7.3}, {"order": "spins opposed in none of the Fe–Fe pairs at 2.86 Å, half at 3.54 Å and none at 5.50 Å", "energy_meV_per_magnetic_atom": 53}, {"order": "spins opposed in half of the Fe–Fe pairs at 2.86 Å, none at 3.54 Å and 1/4 at 5.50 Å", "energy_meV_per_magnetic_atom": 74}, {"order": "spins opposed in all of the Fe–Fe pairs at 2.86 Å, all at 3.54 Å and half at 5.50 Å", "energy_meV_per_magnetic_atom": 83}]}, "structure": {"cell": {"a": 2.852, "b": 10.611, "c": 6.994}, "sites": [["Rh", "8f", 0, 0.13, 0.0372], ["Fe", "4c", 0, 0.474, 0.25], ["Si", "4c", 0, 0.7494, 0.25]], "relaxed_in": "r²SCAN", "starting_structure": "a calculated one from the Alexandria database"}, "ground_state": {"method": "r²SCAN", "program": "dft", "energy_above_hull_meV_per_atom": 76}, "notes_on_the_results": {"notes": ["By their coarse meshes of k-points, the list's energies can be several meV off.", "The polarisation is averaged over about 0.1 eV, and is negative since it favours the minority spin.", "Another structure of this formula, one built by analogy with a form of Rh₂FeSn, in space group I4/mmm, lies 26 meV per atom below the crystal.", "The magnetic order is undecided, since the lowest states are too close to rank with confidence. One of them has opposed spins and no net moment, and the values are for another.", "This is the lowest state found from 13 collinear starts. The list's distances and energies, per Fe, are from rougher runs with fewer k-points, on the structure relaxed from parallel spins. With the two compared states relaxed and with the full k-points, the best other state lies within 0.1 meV per Fe of it. The list leaves out further states, from +79 up."]}}